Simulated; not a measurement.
{"series": "Metals through monolayer 1H-MoS₂ with O in place of both S atoms of one column", "what_changes": "the metal", "about": "These values are gathered from the members' own records, and the series may have further members that aren't given here. A pair of members is compared in the methods that have both. The methods disagree on it if two put it in opposite orders, each by more than any stated margin, and it's otherwise too close to tell if one is within that margin. Signs are counted likewise. A percentage is null where the mean size is within the margin. Agreement between methods doesn't show that they're right.", "quantities": [{"quantity": "the barrier for one neutral atom to pass through, from where it lands on the upper face (0 where it falls into the opening; a low one can hide a deep trap, as it leaves out the energy to get away), in eV", "methods_and_checks": ["Plane-wave PAW DFT in our DFT code, on a neutral, free-standing sheet. r²SCAN+rVV10 (in TaS₂ and NbS₂, rev-vdW-DF2) relaxed the minima and paths, which the learned potential PET-MAD-S 1.6 proposed, and the other functionals are single points at its structures. The barriers are unchecked, as we found no measured one for a metal's passage through a known opening. Against related measurements, mostly on supported sheets or bulk crystals, r²SCAN+rVV10 missed two of our marks. Taking a top under the free atom's energy plus 0.3 eV as passable, it gave 4 of 5 reported outcomes (3 of them inferred with DFT's help), but not the only one that was blocked, Au at bilayer silica. For K on graphene it gave a binding 46% (0.46 eV) stronger, and a height just over 7% lower, than those on graphite, against marks of 25% and 7%. It met our marks on 6 bond lengths in graphene's holes (1.2% off on average; 4 are EXAFS fits of N-doped carbon powders) and on adatoms' sites and magnetism (5 of 6 right, but not Co's site). The search can miss a lower path or minimum. A second one, with other random starts and twice the effort, moved 5 of 58 random cases' barriers by over 0.1 eV: one down by 0.4 eV (53%), and four up by 8 to 14%. Another learned potential led DFT to a barrier over 0.1 eV lower in 2 of 27 (by 4 to 5%), and to such a deeper minimum in 1 of 28 (by 7% of its binding). Cells about twice as large moved 10 barriers by 0.05 eV on average (1.5% of their mean, but 45% of the smallest), and their binding energies by up to 7%, though the cases that depend most on the k-mesh weren't among them. In 4 cases VASP, on the same structures, differed by up to 0.02 eV in the barrier (at most 8%) and up to 0.13 eV in the binding energy (29% of that one)."], "members": [{"member": "Li", "note": "In r²SCAN+rVV10 the cell's moment is 1 μB at the upper landing and 3 at the top, so the barrier assumes that the spin changes freely on the way.", "r²SCAN+rVV10": 5.42, "HSE06+rVV10": 5.12, "rev-vdW-DF2": 5.54, "RPBE": 5.41}, {"member": "Na", "r²SCAN+rVV10": 7.22, "HSE06+rVV10": 6.82, "rev-vdW-DF2": 7.11, "RPBE": 7.22}, {"member": "Al", "r²SCAN+rVV10": 3.61, "HSE06+rVV10": 3.38, "rev-vdW-DF2": 3.93, "RPBE": 3.76}, {"member": "K", "r²SCAN+rVV10": 9.48, "HSE06+rVV10": 8.83, "rev-vdW-DF2": 9.26, "RPBE": 9.76}, {"member": "Ca", "note": "In r²SCAN+rVV10 the cell's moment is 2 μB at the upper landing and 0 at the top, so the barrier assumes that the spin changes freely on the way. The finer k-mesh moved r²SCAN+rVV10's binding energy from 2.87 to 2.59 eV, so it probably depends on the cell's size too. On that mesh the guest leaves a band partly filled, which at this coverage costs an energy that a lone atom wouldn't pay.", "r²SCAN+rVV10": 5.79, "HSE06+rVV10": 5.35, "rev-vdW-DF2": 5.46, "RPBE": 5.72}, {"member": "Ti", "note": "A trap lies on the path, out of which the atom has to climb about 2.7 eV in r²SCAN+rVV10, more than the barrier from above. In r²SCAN+rVV10 the cell's moment is 2 μB at the upper landing and 0 at the top, so the barrier assumes that the spin changes freely on the way.", "r²SCAN+rVV10": 2.24, "HSE06+rVV10": 1.8, "rev-vdW-DF2": 2.27, "RPBE": 2.43}, {"member": "V", "note": "A trap lies on the path, out of which the atom has to climb about 3.2 eV in r²SCAN+rVV10, more than the barrier from above. In r²SCAN+rVV10 the cell's moment is 3 μB at the upper landing and 1 at the top, so the barrier assumes that the spin changes freely on the way.", "r²SCAN+rVV10": 2.83, "HSE06+rVV10": 3.03, "rev-vdW-DF2": 2.39, "RPBE": 2.73}, {"member": "Cr", "note": "In r²SCAN+rVV10 the cell's moment is 4 μB at the upper landing and 0 at the top, so the barrier assumes that the spin changes freely on the way. The path crosses the sheet about 3.6 Å from the defect's middle, and so beside the opening.", "r²SCAN+rVV10": 2.94, "HSE06+rVV10": 3.51, "rev-vdW-DF2": 2.11, "RPBE": 2.48}, {"member": "Fe", "r²SCAN+rVV10": 3.21, "HSE06+rVV10": 3.03, "rev-vdW-DF2": 2.95, "RPBE": 3.16}, {"member": "Ni", "note": "In r²SCAN+rVV10 the cell's moment is 0 μB at the upper landing and 2 at the top, so the barrier assumes that the spin changes freely on the way.", "r²SCAN+rVV10": 3.53, "rev-vdW-DF2": 3.59, "RPBE": 3.78}, {"member": "Cu", "r²SCAN+rVV10": 3.88, "HSE06+rVV10": 3.81, "rev-vdW-DF2": 3.94, "RPBE": 4.15}, {"member": "Zn", "r²SCAN+rVV10": 4.89, "HSE06+rVV10": 4.44, "rev-vdW-DF2": 5.34, "RPBE": 5.58}, {"member": "Ga", "r²SCAN+rVV10": 4.95, "HSE06+rVV10": 4.58, "rev-vdW-DF2": 5.03, "RPBE": 5.06}, {"member": "Sr", "note": "In r²SCAN+rVV10 the cell's moment is 2 μB at the upper landing and 0 at the top, so the barrier assumes that the spin changes freely on the way. The finer k-mesh moved r²SCAN+rVV10's binding energy from 2.96 to 2.68 eV, so it probably depends on the cell's size too. On that mesh the guest leaves a band partly filled, which at this coverage costs an energy that a lone atom wouldn't pay. The finer k-mesh moved r²SCAN+rVV10's barrier from 7.61 to 7.36 eV, so it probably depends on the cell's size too. On that mesh the guest leaves a band partly filled, which at this coverage costs an energy that a lone atom wouldn't pay.", "r²SCAN+rVV10": 7.36, "HSE06+rVV10": 6.67, "rev-vdW-DF2": 6.96, "RPBE": 7.32}, {"member": "Y", "r²SCAN+rVV10": 4.16, "HSE06+rVV10": 3.53, "rev-vdW-DF2": 4.17, "RPBE": 4.42}, {"member": "Zr", "note": "In r²SCAN+rVV10 the cell's moment is 2 μB at the upper landing and 0 at the top, so the barrier assumes that the spin changes freely on the way.", "r²SCAN+rVV10": 2.58, "HSE06+rVV10": 1.88, "rev-vdW-DF2": 2.63, "RPBE": 2.86}, {"member": "Nb", "note": "A trap lies on the path, out of which the atom has to climb about 3.5 eV in r²SCAN+rVV10, more than the barrier from above.", "r²SCAN+rVV10": 2.09, "HSE06+rVV10": 1.6, "rev-vdW-DF2": 2.02, "RPBE": 2.22}, {"member": "Mo", "note": "A trap lies on the path, out of which the atom has to climb about 3.7 eV in r²SCAN+rVV10, more than the barrier from above. In r²SCAN+rVV10 the cell's moment is 4 μB at the upper landing and 0 at the top, so the barrier assumes that the spin changes freely on the way.", "r²SCAN+rVV10": 2.35, "HSE06+rVV10": 2.12, "rev-vdW-DF2": 1.81, "RPBE": 2.29}, {"member": "Ru", "note": "In r²SCAN+rVV10 the cell's moment is 2 μB at the upper landing and 0 at the top, so the barrier assumes that the spin changes freely on the way.", "r²SCAN+rVV10": 2.67, "HSE06+rVV10": 2.4, "rev-vdW-DF2": 2.4, "RPBE": 2.79}, {"member": "Rh", "r²SCAN+rVV10": 3.28, "HSE06+rVV10": 3.19, "rev-vdW-DF2": 3.09, "RPBE": 3.46}, {"member": "Pd", "r²SCAN+rVV10": 5.07, "HSE06+rVV10": 4.85, "rev-vdW-DF2": 4.95, "RPBE": 5.44}, {"member": "Ag", "r²SCAN+rVV10": 5.94, "HSE06+rVV10": 5.53, "rev-vdW-DF2": 5.96, "RPBE": 6.53}, {"member": "In", "r²SCAN+rVV10": 6.62, "HSE06+rVV10": 5.88, "rev-vdW-DF2": 6.76, "RPBE": 7.08}, {"member": "Sn", "note": "In r²SCAN+rVV10 the cell's moment is 2 μB at the upper landing and 0 at the top, so the barrier assumes that the spin changes freely on the way.", "r²SCAN+rVV10": 5.54, "HSE06+rVV10": 4.75, "rev-vdW-DF2": 5.44, "RPBE": 5.69}, {"member": "Sb", "note": "In r²SCAN+rVV10 the cell's moment is 3 μB at the upper landing and 1 at the top, so the barrier assumes that the spin changes freely on the way. The program couldn't confirm that the top is a first-order saddle.", "r²SCAN+rVV10": 6.1, "HSE06+rVV10": 5.19, "rev-vdW-DF2": 5.86, "RPBE": 6.46}, {"member": "Cs", "r²SCAN+rVV10": 12.63, "HSE06+rVV10": 11.49, "rev-vdW-DF2": 12.22, "RPBE": 12.93}, {"member": "Hf", "note": "At the landing from above the guest has pulled one of the sheet's atoms from its place, so the opening has changed.", "r²SCAN+rVV10": 3.11, "HSE06+rVV10": 2.58, "rev-vdW-DF2": 3.31, "RPBE": 3.63}, {"member": "Ta", "r²SCAN+rVV10": 1.79, "HSE06+rVV10": 1.38, "rev-vdW-DF2": 1.93, "RPBE": 1.98}, {"member": "W", "r²SCAN+rVV10": 3.66, "HSE06+rVV10": 3.39, "rev-vdW-DF2": 3.55, "RPBE": 3.54}, {"member": "Re", "note": "From above the atom can stop at a height of 1.7 Å, but a way that never rises more than 0.1 eV above that leads on to a minimum that is 1.53 eV lower, in r²SCAN+rVV10 on the coarser k-mesh. So that minimum is taken as the landing.", "r²SCAN+rVV10": 3.33, "HSE06+rVV10": 3.11, "rev-vdW-DF2": 3.13, "RPBE": 3.26}, {"member": "Ir", "r²SCAN+rVV10": 2.99, "HSE06+rVV10": 2.55, "RPBE": 3.44}, {"member": "Pt", "r²SCAN+rVV10": 3.75, "HSE06+rVV10": 3.22, "rev-vdW-DF2": 3.84, "RPBE": 4.31}, {"member": "Au", "r²SCAN+rVV10": 5.47, "HSE06+rVV10": 4.95, "rev-vdW-DF2": 5.57, "RPBE": 6.23}, {"member": "Pb", "note": "In r²SCAN+rVV10 the cell's moment is 2 μB at the upper landing and 0 at the top, so the barrier assumes that the spin changes freely on the way.", "r²SCAN+rVV10": 6.91, "HSE06+rVV10": 5.84, "rev-vdW-DF2": 6.89, "RPBE": 7.36}, {"member": "Bi", "note": "In r²SCAN+rVV10 the cell's moment is 3 μB at the upper landing and 1 at the top, so the barrier assumes that the spin changes freely on the way.", "r²SCAN+rVV10": 7.34, "HSE06+rVV10": 6.33, "rev-vdW-DF2": 6.96, "RPBE": 7.64}]}, {"quantity": "the atom's binding energy in the deepest minimum that was found at the opening with the sheet's atoms in their places, from the free atom (positive where it binds), in eV", "methods_and_checks": ["Plane-wave PAW DFT in our DFT code, on a neutral, free-standing sheet. r²SCAN+rVV10 (in TaS₂ and NbS₂, rev-vdW-DF2) relaxed the minima and paths, which the learned potential PET-MAD-S 1.6 proposed, and the other functionals are single points at its structures. The barriers are unchecked, as we found no measured one for a metal's passage through a known opening. Against related measurements, mostly on supported sheets or bulk crystals, r²SCAN+rVV10 missed two of our marks. Taking a top under the free atom's energy plus 0.3 eV as passable, it gave 4 of 5 reported outcomes (3 of them inferred with DFT's help), but not the only one that was blocked, Au at bilayer silica. For K on graphene it gave a binding 46% (0.46 eV) stronger, and a height just over 7% lower, than those on graphite, against marks of 25% and 7%. It met our marks on 6 bond lengths in graphene's holes (1.2% off on average; 4 are EXAFS fits of N-doped carbon powders) and on adatoms' sites and magnetism (5 of 6 right, but not Co's site). The search can miss a lower path or minimum. A second one, with other random starts and twice the effort, moved 5 of 58 random cases' barriers by over 0.1 eV: one down by 0.4 eV (53%), and four up by 8 to 14%. Another learned potential led DFT to a barrier over 0.1 eV lower in 2 of 27 (by 4 to 5%), and to such a deeper minimum in 1 of 28 (by 7% of its binding). Cells about twice as large moved 10 barriers by 0.05 eV on average (1.5% of their mean, but 45% of the smallest), and their binding energies by up to 7%, though the cases that depend most on the k-mesh weren't among them. In 4 cases VASP, on the same structures, differed by up to 0.02 eV in the barrier (at most 8%) and up to 0.13 eV in the binding energy (29% of that one)."], "members": [{"member": "Li", "r²SCAN+rVV10": 2.37, "HSE06+rVV10": 2.41, "rev-vdW-DF2": 2.18, "RPBE": 1.82}, {"member": "Na", "r²SCAN+rVV10": 1.93, "HSE06+rVV10": 1.9, "rev-vdW-DF2": 1.6, "RPBE": 1.24}, {"member": "Al", "r²SCAN+rVV10": 2.32, "HSE06+rVV10": 2.45, "rev-vdW-DF2": 2.19, "RPBE": 1.55}, {"member": "K", "r²SCAN+rVV10": 2.39, "HSE06+rVV10": 2.37, "rev-vdW-DF2": 2.05, "RPBE": 1.59}, {"member": "Ca", "note": "The finer k-mesh moved r²SCAN+rVV10's binding energy from 2.87 to 2.59 eV, so it probably depends on the cell's size too. On that mesh the guest leaves a band partly filled, which at this coverage costs an energy that a lone atom wouldn't pay.", "r²SCAN+rVV10": 2.59, "HSE06+rVV10": 2.41, "rev-vdW-DF2": 1.98, "RPBE": 1.27}, {"member": "Ti", "note": "In r²SCAN+rVV10 a minimum with an atom of the sheet out of its place lies 0.53 eV deeper.", "r²SCAN+rVV10": 3.38, "HSE06+rVV10": 3.29, "rev-vdW-DF2": 3.8, "RPBE": 3.02}, {"member": "V", "note": "In r²SCAN+rVV10 a minimum with an atom of the sheet out of its place lies 0.43 eV deeper.", "r²SCAN+rVV10": 2.67, "HSE06+rVV10": 2.48, "rev-vdW-DF2": 2.94, "RPBE": 2.19}, {"member": "Cr", "note": "The path crosses the sheet about 3.6 Å from the defect's middle, and so beside the opening.", "r²SCAN+rVV10": 1.52, "HSE06+rVV10": 1.44, "rev-vdW-DF2": 1.62, "RPBE": 0.94}, {"member": "Fe", "note": "In r²SCAN+rVV10 a minimum away from the opening lies 0.14 eV deeper.", "r²SCAN+rVV10": 1.97, "HSE06+rVV10": 1.21, "rev-vdW-DF2": 2.11, "RPBE": 1.37}, {"member": "Ni", "note": "In r²SCAN+rVV10 a minimum away from the opening lies 0.51 eV deeper.", "r²SCAN+rVV10": 2.78, "HSE06+rVV10": 1.81, "rev-vdW-DF2": 2.96, "RPBE": 2.15}, {"member": "Cu", "note": "In r²SCAN+rVV10 a minimum away from the opening lies 0.15 eV deeper.", "r²SCAN+rVV10": 1.65, "HSE06+rVV10": 1.32, "rev-vdW-DF2": 1.22, "RPBE": 0.6}, {"member": "Zn", "r²SCAN+rVV10": 0.33, "HSE06+rVV10": 0.29, "rev-vdW-DF2": 0.22, "RPBE": -0.23}, {"member": "Ga", "r²SCAN+rVV10": 1.88, "HSE06+rVV10": 1.98, "rev-vdW-DF2": 1.72, "RPBE": 1.06}, {"member": "Sr", "note": "The finer k-mesh moved r²SCAN+rVV10's binding energy from 2.96 to 2.68 eV, so it probably depends on the cell's size too. On that mesh the guest leaves a band partly filled, which at this coverage costs an energy that a lone atom wouldn't pay. The finer k-mesh moved r²SCAN+rVV10's barrier from 7.61 to 7.36 eV, so it probably depends on the cell's size too. On that mesh the guest leaves a band partly filled, which at this coverage costs an energy that a lone atom wouldn't pay.", "r²SCAN+rVV10": 2.68, "HSE06+rVV10": 2.57, "rev-vdW-DF2": 1.98, "RPBE": 1.26}, {"member": "Y", "r²SCAN+rVV10": 3.96, "HSE06+rVV10": 4.19, "rev-vdW-DF2": 3.77, "RPBE": 2.97}, {"member": "Zr", "note": "In r²SCAN+rVV10 a minimum with an atom of the sheet out of its place lies 0.94 eV deeper.", "r²SCAN+rVV10": 4.11, "HSE06+rVV10": 4.49, "rev-vdW-DF2": 4.44, "RPBE": 3.52}, {"member": "Nb", "note": "In r²SCAN+rVV10 a minimum with an atom of the sheet out of its place lies 1.47 eV deeper.", "HSE06+rVV10": 3.48, "rev-vdW-DF2": 3.76, "RPBE": 2.72}, {"member": "Mo", "r²SCAN+rVV10": 2.9, "HSE06+rVV10": 3.01, "rev-vdW-DF2": 3.63, "RPBE": 2.38}, {"member": "Ru", "note": "In r²SCAN+rVV10 a minimum away from the opening lies 0.4 eV deeper.", "r²SCAN+rVV10": 2.49, "HSE06+rVV10": 2.16, "rev-vdW-DF2": 2.79, "RPBE": 1.81}, {"member": "Rh", "note": "In r²SCAN+rVV10 a minimum away from the opening lies 0.39 eV deeper.", "r²SCAN+rVV10": 2.64, "HSE06+rVV10": 2.33, "rev-vdW-DF2": 2.89, "RPBE": 1.94}, {"member": "Pd", "note": "In r²SCAN+rVV10 a minimum away from the opening lies 0.28 eV deeper.", "r²SCAN+rVV10": 2.38, "HSE06+rVV10": 1.9, "rev-vdW-DF2": 2.08, "RPBE": 1.3}, {"member": "Ag", "r²SCAN+rVV10": 0.89, "HSE06+rVV10": 0.72, "rev-vdW-DF2": 0.7, "RPBE": 0.09}, {"member": "In", "r²SCAN+rVV10": 1.85, "HSE06+rVV10": 1.94, "rev-vdW-DF2": 1.67, "RPBE": 0.96}, {"member": "Sn", "r²SCAN+rVV10": 1.4, "HSE06+rVV10": 1.35, "rev-vdW-DF2": 1.42, "RPBE": 0.65}, {"member": "Sb", "note": "The program couldn't confirm that the top is a first-order saddle.", "r²SCAN+rVV10": 0.35, "HSE06+rVV10": 0.38, "rev-vdW-DF2": 0.42, "RPBE": -0.11}, {"member": "Cs", "r²SCAN+rVV10": 2.67, "HSE06+rVV10": 2.66, "rev-vdW-DF2": 2.31, "RPBE": 1.74}, {"member": "Hf", "note": "At the landing from above the guest has pulled one of the sheet's atoms from its place, so the opening has changed.", "r²SCAN+rVV10": 5.25, "HSE06+rVV10": 5.46, "rev-vdW-DF2": 5.11, "RPBE": 4.38}, {"member": "Ta", "note": "In r²SCAN+rVV10 a minimum with an atom of the sheet out of its place lies 0.42 eV deeper.", "r²SCAN+rVV10": 5.51, "HSE06+rVV10": 5.64, "rev-vdW-DF2": 5.41, "RPBE": 4.43}, {"member": "W", "note": "In r²SCAN+rVV10 a minimum with an atom of the sheet out of its place lies 0.08 eV deeper.", "r²SCAN+rVV10": 4.7, "HSE06+rVV10": 4.87, "rev-vdW-DF2": 5.14, "RPBE": 3.88}, {"member": "Re", "r²SCAN+rVV10": 3.52, "HSE06+rVV10": 3.32, "rev-vdW-DF2": 3.64, "RPBE": 2.48}, {"member": "Ir", "note": "In r²SCAN+rVV10 a minimum away from the opening lies 0.64 eV deeper.", "r²SCAN+rVV10": 2.61, "HSE06+rVV10": 2.46, "rev-vdW-DF2": 2.84, "RPBE": 1.8}, {"member": "Pt", "note": "In r²SCAN+rVV10 a minimum away from the opening lies 0.34 eV deeper.", "r²SCAN+rVV10": 2.81, "HSE06+rVV10": 2.57, "rev-vdW-DF2": 2.79, "RPBE": 1.88}, {"member": "Au", "note": "In r²SCAN+rVV10 a minimum away from the opening lies 0.08 eV deeper.", "r²SCAN+rVV10": 0.94, "HSE06+rVV10": 0.74, "rev-vdW-DF2": 0.82, "RPBE": 0.18}, {"member": "Pb", "r²SCAN+rVV10": 1.32, "HSE06+rVV10": 1.28, "rev-vdW-DF2": 1.36, "RPBE": 0.6}, {"member": "Bi", "r²SCAN+rVV10": 0.42, "HSE06+rVV10": 0.44, "rev-vdW-DF2": 0.49, "RPBE": -0.08}]}]}